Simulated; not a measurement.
{"formula": "LiSrH3", "space_group": "Pm-3m", "property": "refractive index and optical absorption", "method": {"name": "r²SCAN by independent particles, moved to HSE06's gap, without excitons, local fields, phonons or spin–orbit coupling", "program": "dft", "known_error": "In our tests on 54 crystals with direct gaps over 1.2 eV, it missed the refractive index measured below the gap by 3% on average, while Abbe numbers were about a quarter too high, and absorption near the edge was often only half the measured."}, "notes": ["The onsets share the error of HSE06's gap. In our tests on 150 semiconductors to which it gave 1 to 4 eV, HSE06 missed the measured gap by 0.3 eV on average, and was up to about 1 eV too narrow in ionic ones.", "The remaining notes are on the crystal's structure and ground state.", "The gap in r²SCAN is typically 20 to 30% too narrow, by our tests."], "caution": "The crystal's structure or ground state is in some doubt; see the notes after the results.", "values": {"refractive_index_at_long_wavelengths": 2.0, "electronic_permittivity": 4.02, "refractive_index_at_589_nm": 2.08, "abbe_number": 18, "onset_of_direct_absorption_at_1_per_μm_eV": 3.96, "onset_above_band_gap_eV": 1.19, "onset_of_direct_absorption_at_10_per_μm_eV": 4.71, "direct_absorption_at_589_nm_per_μm": 0, "efficiency_of_an_ideal_solar_cell_0.5_μm_thick_by_direct_absorption_percent": 0.0}, "structure": {"cell": {"a": 3.795}, "sites": [["Li", "1a", 0, 0, 0], ["Sr", "1b", 0.5, 0.5, 0.5], ["H", "3d", 0.5, 0, 0]], "relaxed_in": "r²SCAN", "starting_structure": "a calculated one from the Alexandria database"}, "ground_state": {"method": "r²SCAN", "program": "dft", "energy_above_hull_meV_per_atom": 0, "magnetic_order": "none"}, "notes_on_the_results": {"notes": ["Every transition is moved up by 0.49 eV, which makes the least direct gap 3.94 eV, as in HSE06. The band gap in HSE06 is 2.77 eV, and without phonons nothing is absorbed between the two.", "The transition across r²SCAN's least direct gap, at X, is allowed: its Kane energy 2|p|²/m is 2.70 eV, as a mean over polarisations.", "Up to 11 eV, the mean ε₂, smoothed by 0.1 eV, has peaks of 9.4 at 6.1 eV and 4.8 at 8.5 eV.", "Sunlight (AM1.5G) offers 3.4 mA/cm² above the band gap of 2.77 eV, of which a film 500 nm thick on a mirror, with no reflection at its front, absorbs 0.0 by direct transitions. With only the radiative loss of a perfect absorber with that gap, a film's efficiency would be 0.0%. With so indirect a gap a real film also absorbs with a phonon's help, as silicon does, and could be far more efficient.", "The remaining notes are on the crystal's structure and ground state.", "Learned potentials relaxed some other structures of this formula and put them higher, and DFT didn't calculate them, so one may still be lower."]}, "run_times": {"this_property": ["HSE06 single point (5 atoms, 256 k-points): 6 s on 16 vCPUs (AMD EPYC).", "r²SCAN single point with independent-particle optics (5 atoms, 500 k-points, 27 bands, k·p interpolation between the k-points): 11 s on 4 vCPUs (Intel Xeon).", "r²SCAN single point with independent-particle optics (5 atoms, 500 k-points, 1 k-point for the optics, 14 empty bands): 4 s on 4 vCPUs (Intel Xeon).", "Together these used 2.6 vCPU-minutes."]}}